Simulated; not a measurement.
{"formula": "C8H10F3N3O4", "space_group": "P1", "property": "effective masses", "method": {"name": "r²SCAN+rVV10 without spin–orbit coupling or phonons, as the bare bands' conductivity masses, averaged over each edge's carriers at 300 K", "program": "The DFT code and BoltzTraP2 26.3.1"}, "notes": ["A carrier's mass is the harmonic mean over directions.", "The distance to the next band is the least at one k-point, among the states within 0.1 eV of the edge.", "A density-of-states mass gives the effective density of states at 300 K, and can lie under the conductivity mass where a band isn't parabolic.", "Values are capped at 50 mₑ. A heavier mass is only rough, and the interpolation's noise can make it far too light.", "Coordinates of k are in the reciprocal axes of the conventional cell.", "The remaining notes are on the crystal's structure and ground state.", "In a crystal of molecules, the gap in r²SCAN+rVV10 was typically 35 to 45% narrower than by G₀W₀ in our tests."], "caution": "The crystal's structure or ground state is in some doubt; see the notes after the results.", "structure": {"cell": {"a": 4.995, "b": 8.628, "c": 12.435, "alpha": 96.27, "beta": 102.27, "gamma": 101.14}, "sites": [["C", "1a", 0, 0, 0], ["C", "1a", 0.0533, 0.0788, 0.3474], ["C", "1a", 0.0097, 0.8122, 0.1085], ["C", "1a", 0.1041, 0.1471, 0.9558], ["C", "1a", 0.2358, 0.2936, 0.0464], ["C", "1a", 0.3667, 0.4331, 0.9951], ["C", "1a", 0.5241, 0.9465, 0.6792], ["C", "1a", 0.6001, 0.4511, 0.6744], ["C", "1a", 0.7432, 0.0493, 0.6281], ["C", "1a", 0.7609, 0.4728, 0.4901], ["C", "1a", 0.7688, 0.5158, 0.6099], ["C", "1a", 0.7565, 0.0289, 0.267], ["C", "1a", 0.7886, 0.6146, 0.4263], ["C", "1a", 0.741, 0.899, 0.9741], ["C", "1a", 0.8116, 0.5579, 0.3071], ["C", "1a", 0.9417, 0.6371, 0.7837], ["H", "1a", 0.0778, 0.7128, 0.8571], ["H", "1a", 0.1514, 0.7053, 0.6602], ["H", "1a", 0.1104, 0.433, 0.1691], ["H", "1a", 0.0839, 0.7415, 0.17], ["H", "1a", 0.2626, 0.1294, 0.9097], ["H", "1a", 0.3688, 0.9964, 0.125], ["H", "1a", 0.403, 0.2685, 0.1097], ["H", "1a", 0.3565, 0.6147, 0.3778], ["H", "1a", 0.4169, 0.3541, 0.6533], ["H", "1a", 0.5278, 0.7328, 0.5012], ["H", "1a", 0.5663, 0.3849, 0.4502], ["H", "1a", 0.5762, 0.7878, 0.3793], ["H", "1a", 0.5554, 0.9016, 0.9123], ["H", "1a", 0.5829, 0.6925, 0.0393], ["H", "1a", 0.6479, 0.4949, 0.8534], ["H", "1a", 0.9335, 0.4151, 0.482], ["H", "1a", 0.8689, 0.3745, 0.0479], ["H", "1a", 0.979, 0.7046, 0.4681], ["H", "1a", 0.9283, 0.2468, 0.1379], ["H", "1a", 0.9268, 0.1706, 0.8964], ["O", "1a", 0.045, 0.5238, 0.302], ["O", "1a", 0.2662, 0.5547, 0.9947], ["O", "1a", 0.4232, 0.8069, 0.6249], ["O", "1a", 0.4673, 1.0106, 0.7621], ["O", "1a", 0.5727, 0.412, 0.9552], ["O", "1a", 0.5915, 0.9154, 0.2869], ["O", "1a", 0.6079, 0.5481, 0.228], ["O", "1a", 0.7086, 0.1081, 0.189], ["N", "1a", 0.0253, 0.3399, 0.1032], ["N", "1a", 0.1628, 0.942, 0.0836], ["N", "1a", 0.5479, 0.6916, 0.4225], ["N", "1a", 0.7127, 0.5281, 0.7819], ["N", "1a", 0.7532, 0.7847, 0.0424], ["N", "1a", 0.9803, 0.6325, 0.6809], ["F", "1a", 0.1368, 0.9504, 0.3821], ["F", "1a", 0.2477, 0.1556, 0.3002], ["F", "1a", 0.6074, 0.1135, 0.5443], ["F", "1a", 0.92, 0.1703, 0.7011], ["F", "1a", 0.901, 0.9609, 0.5846], ["F", "1a", 1.0531, 0.1788, 0.4386]], "relaxed_in": "r²SCAN+rVV10", "starting_structure": "a measured one from the Crystallography Open Database"}, "values": {"electron_mass_mₑ": 20, "electron_masses_by_direction_mₑ": {"at 3° from [1−10]": 12, "at 28° from the normal to the bc plane": 17, "normal to the ab plane": "over 50"}, "electron_density_of_states_mass_mₑ": 11, "effective_density_of_conduction_states_at_300_K_per_cm3": 9.2e+20, "conduction_bottom_at": "zone-boundary point k = (0, 0, 0.5)", "distance_to_the_next_conduction_band_eV": 0.15, "hole_mass_mₑ": 9.1, "hole_masses_by_direction_mₑ": {"along a": 3.1, "normal to the ab plane": "over 50", "at 8° from the normal to the ac plane": "over 50"}, "hole_density_of_states_mass_mₑ": 8.1, "effective_density_of_valence_states_at_300_K_per_cm3": 5.8e+20, "valence_top_at": "zone-boundary point k = (0, 0.5, −0.5)", "distance_to_the_next_valence_band_eV": 0.23}, "ground_state": {"method": "r²SCAN+rVV10", "program": "dft", "energy_above_hull_meV_per_atom": 197, "magnetic_order": "none"}, "notes_on_the_results": {"notes": ["Electrons, whose edge lies at the zone-boundary point k = (0, 0, 0.5): 12.5 mₑ at 3° from [1−10], 17.4 at 28° from the normal to the bc plane and 72 normal to the ab plane, with a harmonic mean of 19.8. Their density-of-states mass, with all bands and valleys, is 11.0 mₑ. At the edge's own wavevector, the next band lies 0.21 eV higher. Among the states within 0.1 eV of the edge, that vertical distance falls to about 0.15 eV.", "The valence band comes within 0.02 eV of its top at the zone-boundary point k = (0, 0, 0.5) too.", "Holes, whose edge lies at the zone-boundary point k = (0, 0.5, −0.5): 3.11 mₑ along a, 150 normal to the ab plane and 470 at 8° from the normal to the ac plane, with a harmonic mean of 9.09. Their band comes within 0.02 eV of that edge at the zone-boundary point k = (0, 0, 0.5), where the gap counts as direct. Their density-of-states mass, with all bands and valleys, is 8.07 mₑ. At the edge's own wavevector, the next band lies 0.39 eV lower. Among the states within 0.1 eV of the edge, that vertical distance falls to about 0.23 eV.", "The remaining notes are on the crystal's structure and ground state.", "The crystal's relaxation moved far from the starting structure.", "Its volume ends 6% smaller than in the measured structure from which it began. The calculation leaves out thermal and zero-point expansion."], "on_the_method": {"known_error": "We have no test on crystals of molecules or on bands as narrow as its electrons' and holes', whose masses depend strongly on the functional, and whose real carriers often hop as small polarons."}}, "run_times": {"this_property": ["r²SCAN+rVV10 single point with band energies, 4 runs (56 atoms, 24 k-points): from 30 s (bands at 62 k-points) to 80 s (bands at 320 k-points) on 16 vCPUs (AMD EPYC), summing to 3.8 min.", "BoltzTraP2, band interpolation and Boltzmann transport (56 atoms, 5 bands, 227 irreducible k-points): 3 s on 4 vCPUs (AMD EPYC).", "Together these used 61 vCPU-minutes."]}}